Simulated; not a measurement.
{"formula": "Bi3Ru3O11", "space_group": "Pn-3", "property": "plasma frequency and Fermi velocity", "method": {"name": "r²SCAN", "program": "The DFT code and BoltzTraP2 26.3.1", "known_error": "In our tests on 28 metals, its plasma frequencies missed the measured ones by 13% in the median and were mostly too high, most of all in the magnets Fe and FeSn, at 1.7 and 2.6 times the measured."}, "notes": ["BoltzTraP2 interpolated the bands from 342 irreducible k-points. The sums over the Fermi surface are at 300 K, without spin–orbit coupling, averaged over magnetic domains. The plasma frequency is Drude's, unscreened. All electrons are taken to have one mean free path λ, which isn't calculated. Correlations that make electrons heavier are left out.", "These are the figures of the magnetic order that is given, and can change much with that order.", "The remaining notes are on the crystal's structure and ground state.", "Without a U, r²SCAN can turn an insulating oxide or halide with moments into a metal.", "The magnetic orders were compared without spin–orbit coupling, which is strong on Ru, and can change which is lowest.", "r²SCAN can give a metal moments that are too large, or that the real one lacks, and can choose the wrong order."], "caution": "The crystal's structure or ground state is in some doubt; see the notes after the results.", "structure": {"origin_choice": 2, "cell": {"a": 9.312}, "sites": [["Bi", "4b", 0, 0, 0], ["Bi", "8e", 0.3837, 0.3837, 0.3837], ["Ru", "12g", 0.113, 0.75, 0.25], ["O", "8e", 0.1475, 0.1475, 0.1475], ["O", "12f", 0.59, 0.25, 0.25], ["O", "24h", 0.0364, 0.1002, 0.7561]], "relaxed_in": "r²SCAN", "starting_structure": "a measured one from the Crystallography Open Database"}, "values": {"plasma_frequency_eV": 0.79, "rms_fermi_velocity_1e5_m_per_s": 1.14, "resistivity_times_mean_free_path_1e-16_ohm_m2": 102, "spin_polarisation_of_current_percent": 36}, "ground_state": {"method": "r²SCAN", "program": "dft", "energy_above_hull_meV_per_atom": 0, "magnetic_order": "ferrimagnetic", "kind_of_order_is_decided_in_this_method": false}, "notes_on_the_results": {"notes": ["The mean plasma frequency is 0.65 eV for the majority spin and 0.45 eV for the minority spin, which add in squares. In these sums the two spins have 0.06 and 0.16 states per eV and atom, with root-mean-square velocities of 1.85 and 0.75 × 10⁵ m/s. With one relaxation time, the current's spin polarisation is 36%, in favour of the majority spin.", "The remaining notes are on the crystal's structure and ground state.", "One compound that might be among its lowest competing phases, Bi₁₅Ru₁₆O₅₅ (from the Materials Project, space group Cm, with 172 atoms in its primitive cell), went uncalculated, so the energy above the hull may be too low.", "The magnetic order is undecided, since the lowest states are too close to rank with confidence.", "In its magnetic order, a distortion shifts atoms by up to 0.03 Å, which is averaged out in the structure that is given."]}, "run_times": {"this_property": ["r²SCAN single point with band energies, 11 runs (68 atoms, 108 k-points, spin-polarised): from 81 s (bands at 20 k-points) to 5.9 min (bands at 171 k-points) on 16 vCPUs (AMD EPYC), summing to 49 min.", "BoltzTraP2, band interpolation and Boltzmann transport, 4 runs (68 atoms): from 2 s (23 bands, 20 irreducible k-points) to 4 s (24 bands, 342 irreducible k-points) on 4 vCPUs, summing to 12 s.", "Together these used 13 vCPU-hours."]}}